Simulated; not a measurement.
{"formula": "SrCu2Sn", "space_group": "R-3m", "property": "optical response and colour of a metal", "method": {"name": "r²SCAN", "program": "dft", "known_error": "In our tests on 21 metals, its reflectance near 633 nm missed the measured one by 4 percentage points in the median, but by 19 to 28 in copper, TiN and AuAl₂, and in an earlier test by 38 in VN."}, "notes": ["The spectrum is that of independent particles, without local fields or spin–orbit coupling. The free electrons' damping isn't calculated, but taken as 0.1 eV. The transitions between bands are smeared by 0.1 eV, and their lifetimes, which would smooth peaks and dips, are left out.", "A reflectance is a flat surface's at normal incidence, and the colour is that of its mirror reflection in daylight. They and ε are means over polarisations. The film is free-standing and has that mean ε, and the sunlight is AM1.5G. The sphere is far smaller than the wavelength, and a value for a range is a mean over photon energy.", "r²SCAN puts the filled d bands of Cu too high, so any transitions from them begin too low, in a true metal by some tenths of an eV.", "The lowest plasmon is taken as the first energy at which ε₁ rises through zero with an ε₂ under 2, or under 5 if that zero is sharp. The strongest peak of energy loss can lie far higher. Over 8 eV ε₁ often grazes zero, so the plasmon can be many eV wide, and another zero could have counted. Its energy hasn't been tested against measurement."], "structure": {"cell": {"a": 4.465, "c": 15.865}, "sites": [["Sr", "3a", 0, 0, 0], ["Cu", "6c", 0, 0, 0.1916], ["Sn", "3b", 0, 0, 0.5]], "relaxed_in": "r²SCAN", "starting_structure": "a calculated one from the Alexandria database"}, "values": {"unscreened_plasma_energy_of_free_electrons_eV": 4.62, "least_unscreened_plasma_energy_over_polarisations_eV": 2.93, "polarisation_of_plasmon_and_onset": "across c", "lowest_plasmon_eV": 11.36, "interband_onset_eV": null, "reflectance_percent": {"450 nm": 40, "550 nm": 58, "633 nm": 64, "650 nm": 65}, "permittivity_at_633_nm": {"ε1": -9.0, "ε2": 14}, "interband_ε2": {"0.5 eV": 16, "0.75 eV": 6.1, "1 eV": 20, "1.25 eV": 31, "1.5 eV": 19, "2 eV": 13, "3 eV": 7.7, "5 eV": 4.8}, "plasmonic_quality_−ε1/ε2_at_633_nm": 0.65, "colour_CIELAB": {"L*": 80, "a*": 0, "b*": 18, "C*": 18}, "sunlight_absorbed_by_an_opaque_piece_percent": 43, "daylight_through_a_10_nm_film_percent": 40, "width_of_hyperbolic_range_eV": 0.03, "absorption_of_a_small_sphere_in_water_um2_per_um3": {"400 to 700 nm": 27, "700 to 1350 nm": 4.4}, "mean_interband_ε2_from_800_to_2500_nm": 18}, "ground_state": {"method": "r²SCAN", "program": "dft", "energy_above_hull_meV_per_atom": 118, "magnetic_order": "none"}, "notes_on_the_results": {"notes": ["The free electrons' plasma energy is 4.62 eV (5.3 across c and 2.9 along c). The plasmon is given for light polarised across c, where the crystal conducts best. That polarisation's ε₁ first rises through zero at 0.93 eV, but with an ε₂ of 24 that is too damped to count as a plasmon. The lowest zero that is sharp, or has little loss, is the plasmon at 11.36 eV. By axis, the lowest plasmons are: none under 8 eV (a zero at 0.93 eV is too damped) across c and 0.70 eV along c.", "Up to 8 eV, the mean ε₂ of the transitions between bands has local peaks of 31 at 1.2 eV and 8.6 at 4.0 eV. For light polarised across c, the ε₂ of the transitions between bands is already over 1 at 0.3 eV, the lowest energy that is looked at, so no onset is given. A clear window, in which it stays under 1 just above the plasmon, is looked for only where the plasmon lies under 5 eV.", "At 633 nm, depending on the polarisation, it reflects 66% across c and 59% along c, a contrast of 7 points.", "Between 0.5 and 5 eV, a small sphere of it in water absorbs with its most prominent peak at 2.51 eV, where its cross-section for each volume is 38 μm² per μm³ and ε is −3.3 + 6.7i for the polarisation that absorbs most. By 5 eV that cross-section has risen further, to 100. The sphere's plasmon needs ε₁ near −3.5 and a small ε₂.", "From 2.58 eV to 6.25 eV, ε₁ is negative for one polarisation and positive for another, and that is the widest of several such stretches. But to count as hyperbolic it has to be larger in size than ε₂ in both, and no such range is 0.05 eV wide. Within that stretch it comes nearest at 4.07 eV, where ε is −3.5 + 8.5i across c and 2.8 + 7.0i along c."]}, "run_times": {"this_property": ["r²SCAN single point with independent-particle optics (4 atoms, 700 k-points, 175-point k-mesh for the optics, 64 bands, k·p interpolation between the k-points): 30 s on 4 vCPUs (AMD EPYC)."]}}